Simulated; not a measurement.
{"formula": "Ca(O2)2", "space_group": "P2/m", "property": "magnetic ground state among collinear orders", "method": {"name": "r²SCAN+rVV10", "program": "dft", "known_error": "On insulators without a U in our tests, it told rightly whether a magnet has a net moment or is an antiferromagnet in 124 of 135, missed measured ordered moments by 0.4 μB on average, and gave an order to 9 of 22 that really have none. Its competing phases and elements may have used one too. Put on one zero, their energies agreed within 0.13 meV per atom in nine of ten, but about one magnetic run in fifty ended in another state."}, "notes": ["The moments are spins alone, and a site's is that within a sphere whose radius is about 0.4 of its atom's shortest bond.", "A label such as O1 counts that element's sites, in the structure's order.", "Where the moments lie on non-metals, the gap in r²SCAN+rVV10 can be far narrower than a hybrid functional's."], "caution": "Some of these results are doubtful; see the notes after them.", "structure": {"cell": {"a": 3.239, "b": 3.191, "c": 6.484, "beta": 97.14}, "sites": [["Ca", "1a", 0, 0, 0], ["O", "2m", 0.1049, 0, 0.4293], ["O", "2n", 0.4713, 0.5, 0.8828]], "relaxed_in": "r²SCAN+rVV10", "starting_structure": "a calculated one from the Alexandria database"}, "values": {"magnetic_order": "antiferromagnetic", "kind_of_order_is_decided_in_this_method": true, "net_moment_μB_per_formula_unit": 0.0, "site_moments_μB": {"O1": [0.55, -0.55]}, "list_of_orders": [{"order": "spins opposed in all of the O1–O1 pairs at 2.83 Å, all at 3.21 Å and none at 5.52 Å", "energy_meV_per_magnetic_atom": -7.2}, {"order": "the ground state's order (spins opposed in all of the O1–O1 pairs at 2.83 Å, all at 3.21 Å and all at 5.52 Å)", "energy_meV_per_magnetic_atom": -7.2}, {"order": "spins opposed in none of the O1–O1 pairs at 2.83 Å, all at 3.21 Å and none at 5.52 Å", "energy_meV_per_magnetic_atom": -6.4}, {"order": "spins opposed in none of the O1–O1 pairs at 2.83 Å, all at 3.21 Å and all at 5.52 Å", "energy_meV_per_magnetic_atom": -6.2}, {"order": "parallel spins", "energy_meV_per_magnetic_atom": 0}]}, "ground_state": {"method": "r²SCAN+rVV10", "program": "dft", "energy_above_hull_meV_per_atom": 87}, "notes_on_the_results": {"notes": ["By their coarse meshes of k-points, the list's energies can be several meV off.", "The crystal's strongest bonds, judged by their lengths, formed layers before its relaxation, and now form a three-dimensional network.", "Spins are parallel out to 1.21 Å, and opposed in all of the O1–O1 pairs at 2.61 Å and in all at 3.19 Å. The spins form alternating (111) layers, 2.1 Å apart.", "This is the lowest state found from 14 collinear starts. The list's distances and energies, per magnetic atom, are from rougher runs with fewer k-points, on the structure relaxed from parallel spins. With the two compared states relaxed and with the full k-points, this state lies 14.4 meV per magnetic atom below parallel spins. The list leaves out further states, from −0.7 up. The atoms that count as magnetic here are half of the O."]}}